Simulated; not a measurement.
{"formula": "PbGdAgS3", "space_group": "C2/m", "property": "electric field gradients and quadrupole couplings", "method": {"name": "r²SCAN", "program": "dft", "known_error": "In our tests on 74 crystals, none a known magnet or with a U, 83 quadrupole couplings lay typically 10% from the measured ones, but small ones can be far off, and in four salts with nearly degenerate d orbitals Fe's Mössbauer splittings were mostly 1.6 to 3 times too large."}, "notes": ["The gradients are for atoms at rest. Vzz is the tensor's principal value of largest size. A coupling is the size of eQVzz/h, for the isotope's tabulated quadrupole moment Q (Stone, IAEA, INDC(NDS)-0833, 2021). A site's number counts its element's sites in the structure's order.", "Spin–orbit coupling is left out, which can move the gradients at and beside Pb and Gd. In our tests it moved some heavy elements' by next to nothing, and Bi's in Bi₂Se₃ by over half.", "The gradient at Gd is less sure than the known error says: in our tests on three metals, Gd's was 0.4 to 1.6 times the measured one.", "We haven't compared a gradient at Pb with measurement, so the known error doesn't cover it.", "The gradients are those of the magnetic state, whose order, uneven filling of the orbitals or slight distortion can give a site a gradient or an asymmetry that the structure's symmetry forbids. Where it makes a site's atoms differ, the largest is given. An NQR line leaves out the hyperfine field of that order, which would split it.", "The remaining notes are on the crystal's structure and ground state.", "The gap in r²SCAN is typically 20 to 30% too narrow, by our tests.", "With spin–orbit coupling a gap in r²SCAN is usually too narrow, so it needn't be nearer the real one than the gap without.", "r²SCAN can choose the wrong magnetic order, or give one to a crystal that really has none."], "structure": {"cell": {"a": 17.433, "b": 3.974, "c": 8.384, "beta": 103.99}, "sites": [["Ag", "4i", 0.0219, 0, 0.7118], ["Pb", "4i", 0.3672, 0, 0.9283], ["Gd", "4i", 0.336, 0, 0.4121], ["S", "2a", 0, 0, 0], ["S", "2d", 0, 0.5, 0.5], ["S", "4i", 0.172, 0, 0.3589], ["S", "4i", 0.1796, 0, 0.8216]], "relaxed_in": "r²SCAN", "starting_structure": "a calculated one from the Open Quantum Materials Database"}, "values": {"sites": {"Ag": {"Vzz_1e21_V_per_m2": -5.99, "asymmetry": 0.1}, "Pb": {"Vzz_1e21_V_per_m2": 12.8, "asymmetry": 0.09}, "Gd": {"Vzz_1e21_V_per_m2": 1.89, "asymmetry": 0.28, "isotope": "155Gd", "quadrupole_coupling_size_MHz": 58.1, "highest_NQR_line_MHz": 29.4}, "S1": {"Vzz_1e21_V_per_m2": 2.86, "asymmetry": 0.3, "Vzz_axis": "at 15° to its shortest bond (to Ag)", "isotope": "33S", "quadrupole_coupling_size_MHz": 4.8, "highest_NQR_line_MHz": 2.44}, "S2": {"Vzz_1e21_V_per_m2": -6.19, "asymmetry": 0.01, "Vzz_axis": "along a", "isotope": "33S", "quadrupole_coupling_size_MHz": 10.4, "highest_NQR_line_MHz": 5.19}, "S3": {"Vzz_1e21_V_per_m2": -2.54, "asymmetry": 0.3, "Vzz_axis": "towards a neighbouring Gd", "isotope": "33S", "quadrupole_coupling_size_MHz": 4.26, "highest_NQR_line_MHz": 2.16}, "S4": {"Vzz_1e21_V_per_m2": 3.51, "asymmetry": 0.23, "Vzz_axis": "towards a neighbouring Ag", "isotope": "33S", "quadrupole_coupling_size_MHz": 5.89, "highest_NQR_line_MHz": 2.97}}}, "ground_state": {"method": "r²SCAN", "program": "dft", "energy_above_hull_meV_per_atom": 21, "magnetic_order": "antiferromagnetic"}, "notes_on_the_results": {"notes": ["By Löwdin's projections, S1's p orbital along the axis of Vzz holds 1.63 electrons, and the two across it 1.60 each on average; S2's p orbital along the axis of Vzz holds 1.66 electrons, and the two across it 1.63 each on average; S4's p orbital along the axis of Vzz holds 1.58 electrons, and the two across it 1.60 each on average. These counts move charge from anions to cations, so they compare only between sites with like neighbours, and to about 0.03 electron. In our tests an imbalance of under 0.2 electron followed the gradient poorly."]}, "run_times": {"this_property": ["r²SCAN single point with electric field gradients (12 atoms, 160 k-points, spin-polarised): 87 s on 16 vCPUs (Intel Xeon).", "r²SCAN single point (12 atoms, 160 k-points, spin-polarised): 88 s on 16 vCPUs (Intel Xeon).", "Together these used 47 vCPU-minutes."]}}